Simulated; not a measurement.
{"formula": "C13H10ClNO3S", "space_group": "P-1", "property": "relaxed structure and formation energy", "method": {"name": "r²SCAN+rVV10", "program": "dft", "known_error": "On molecular and organic crystals with hydrogen in our tests, none with a Hubbard U, it put 14 formation energies 0.1 eV per atom below their measured enthalpies, and made volumes 5% too small, on average. Its competing phases and elements may have used any of our builds. Put on one zero, their energies agreed within 0.13 meV per atom in nine of ten, but about one magnetic run in fifty ended in another state."}, "notes": ["The hull is built from a list of measured and predicted phases of these elements, in the same method. Most of those were relaxed by a learned potential and then loosely by DFT, which in a few left the potential's cell as it was.", "The formation energy leaves out zero-point energy, which matters with so much hydrogen, and in our tests those of compounds rich in N–H bonds lay 0.06 to 0.19 eV per atom below their measured enthalpies.", "The cohesive energy is relative to free atoms, and not to free molecules.", "An organic compound can lie far above the hull and still keep, since its bonds change only over high barriers.", "The groups are judged by their atoms' distances, and leave out bonds to metals.", "A label such as C1 counts that element's sites, in the structure's order.", "The formation energy is relative to graphite, H₂ molecules, O₂ molecules, N₂ molecules, orthorhombic S₈ and Cl₂ molecules.", "Our list of phases has no other structure of this formula, so none was compared.", "In a crystal of molecules, the gap in r²SCAN+rVV10 was typically 35 to 45% narrower than by G₀W₀ in our tests."], "structure": {"cell": {"a": 7.891, "b": 9.135, "c": 9.392, "alpha": 75.23, "beta": 66.5, "gamma": 78.83}, "sites": [["C", "2i", 0.0345, 0.0126, 0.2078], ["C", "2i", 0.0379, 0.1427, 0.2574], ["C", "2i", 0.1029, 0.8173, 0.6081], ["C", "2i", 0.1072, 0.0811, 0.7036], ["C", "2i", 0.1441, 0.5546, 0.1555], ["C", "2i", 0.1675, 0.6492, 0.009], ["C", "2i", 0.2446, 0.0447, 0.5654], ["C", "2i", 0.2446, 0.9115, 0.519], ["C", "2i", 0.2716, 0.546, 0.2258], ["C", "2i", 0.3158, 0.7371, 0.9329], ["C", "2i", 0.392, 0.8751, 0.3707], ["C", "2i", 0.4226, 0.633, 0.1492], ["C", "2i", 0.4424, 0.73, 0.0035], ["H", "2i", 0.0258, 0.4889, 0.2166], ["H", "2i", 0.0666, 0.6557, 0.956], ["H", "2i", 0.1001, 0.716, 0.5693], ["H", "2i", 0.1426, 0.9849, 0.0999], ["H", "2i", 0.1114, 0.181, 0.7438], ["H", "2i", 0.1504, 0.2135, 0.1902], ["H", "2i", 0.354, 0.1175, 0.4927], ["H", "2i", 0.3325, 0.8131, 0.82], ["H", "2i", 0.4175, 0.6495, 0.4927], ["H", "2i", 0.4456, 0.198, 0.0522], ["O", "2i", 0.2723, 0.2748, 0.8805], ["O", "2i", 0.3622, 0.5158, 0.6923], ["O", "2i", 0.4491, 0.9678, 0.2489], ["N", "2i", 0.462, 0.7215, 0.385], ["S", "2i", 0.415, 0.3646, 0.7658], ["Cl", "2i", 0.2349, 0.4279, 0.4092]], "relaxed_in": "r²SCAN+rVV10", "before_relaxation": {"source": "a measured one from the Crystallography Open Database", "space_group": "P-1", "cell": {"a": 8.109, "b": 9.306, "c": 9.659, "alpha": 74.84, "beta": 65.79, "gamma": 78.08}, "sites": [["C", "2i", 0.0221, 0.0087, 0.2163], ["C", "2i", 0.0257, 0.1395, 0.2561], ["C", "2i", 0.1087, 0.8182, 0.6135], ["C", "2i", 0.1129, 0.0808, 0.6915], ["C", "2i", 0.1613, 0.5649, 0.1516], ["C", "2i", 0.1875, 0.658, 0.0108], ["C", "2i", 0.2443, 0.0427, 0.5581], ["C", "2i", 0.2446, 0.9094, 0.5191], ["C", "2i", 0.2803, 0.5546, 0.2234], ["C", "2i", 0.3306, 0.7427, 0.9394], ["C", "2i", 0.3863, 0.8708, 0.3734], ["C", "2i", 0.4271, 0.6398, 0.1524], ["C", "2i", 0.4501, 0.7345, 0.0108], ["H", "2i", 0.0632, 0.5085, 0.1988], ["H", "2i", 0.1071, 0.664, 0.9626], ["H", "2i", 0.1085, 0.7282, 0.5885], ["H", "2i", 0.1115, 0.9811, 0.1267], ["H", "2i", 0.1154, 0.1683, 0.7196], ["H", "2i", 0.1191, 0.199, 0.1946], ["H", "2i", 0.3329, 0.1059, 0.4941], ["H", "2i", 0.3471, 0.8053, 0.8434], ["H", "2i", 0.422, 0.666, 0.4768], ["H", "2i", 0.4537, 0.2072, 0.0366], ["O", "2i", 0.2783, 0.2758, 0.8694], ["O", "2i", 0.3712, 0.5111, 0.6906], ["O", "2i", 0.4374, 0.9595, 0.2528], ["N", "2i", 0.4571, 0.7209, 0.3865], ["S", "2i", 0.4194, 0.3624, 0.7602], ["Cl", "2i", 0.238, 0.4382, 0.4034]]}}, "values": {"formation_energy_eV_per_atom": -0.191, "energy_above_hull_meV_per_atom": 286, "cohesive_energy_eV_per_atom": 5.06, "band_gap_eV": 3.8, "gap_is_direct": false, "least_direct_gap_eV": 3.82, "density_g_per_cm3": 1.65, "volume_Å3_per_atom": 10.29, "magnetic_order": "none", "covalent_groups_of_non_metals_per_formula_unit": {"C13H10ClNO3S": 1}, "dimensions_of_bonding": 0, "is_polar": false, "nearest_neighbours_Å": {"H–N": 1.02, "C–H": 1.08, "C–O": 1.21, "C–C": 1.39, "O–S": 1.43, "C–Cl": 1.73}, "neighbours": {"C1, C2, C3, C4, C5, C6, C7, C10 and C13": "1 H at 1.08 Å and 2 C at 1.39 to 1.40 Å (C–C–C 120 to 121°)", "C8": "3 C (1 at 1.39, 1 at 1.40 and 1 at 1.48 Å)", "C9": "2 C at 1.39 and 1.40 Å (120° apart) and 1 Cl at 1.73 Å", "C11": "1 O at 1.21 Å, 1 N at 1.40 Å and 1 C at 1.48 Å", "C12": "2 C at 1.39 and 1.40 Å (120° apart) and 1 S at 1.76 Å", "H1, H2, H3, H4, H5, H6, H7, H8 and H10": "1 C at 1.08 Å", "H9": "1 N at 1.02 Å, facing 1 O at 1.89 Å (N–H···O 174°)", "O1 and O2": "1 S at 1.43 to 1.44 Å", "O3": "1 C at 1.21 Å", "N": "1 H at 1.02 Å, 1 C at 1.40 Å and 1 S at 1.66 Å (C–N–S 125°)", "S": "2 O at 1.43 and 1.44 Å (119° apart), 1 N at 1.66 Å and 1 C at 1.76 Å", "Cl": "1 C at 1.73 Å"}, "lowest_mixture_of_other_formulas": [{"formula": "C", "share_of_atoms": 0.448}, {"formula": "H2O", "space_group": "R-3", "share_of_atoms": 0.31, "formation_energy_eV_per_atom": -1.067, "structure_is_from": "the Materials Project"}, {"formula": "NH4Cl", "space_group": "P-43m", "share_of_atoms": 0.207, "formation_energy_eV_per_atom": -0.706, "structure_is_from": "the Materials Project"}, {"formula": "S", "share_of_atoms": 0.035}], "energy_above_that_mixture_meV_per_atom": 286}, "measured": ["Measured at 299 K: a = 8.109 Å, b = 9.306 Å, c = 9.659 Å, α = 74.84°, β = 65.79° and γ = 78.08° (Gowda et al., Acta Crystallographica E, 2010; COD 2225668). The relaxed volume is 6.3% smaller. In the measured cell, the relaxed fractional coordinates put every atom but H within 0.21 Å of its measured place, and every H within 0.39 Å. A measured place of H is often rough, above all where it was found with X-rays, which hardly see H and put it too near the atom that it is bonded to."], "notes_on_the_results": {"notes": ["DFT reaches this structure both by itself and after a learned potential has taken the relaxation's first steps. No distortion of lower symmetry was looked for, except any that an order of spins or orbitals brings, so the crystal may be unstable against one.", "Its volume ends 6% smaller than in the measured structure from which it began. The calculation leaves out thermal and zero-point expansion.", "The strongest bonds, judged by their lengths, form separate C₁₃H₁₀O₃NSCl groups, and the shortest contact between those is H–O at 1.89 Å. Between atoms other than H it is O–N at 2.91 Å.", "No moments survive from a start with parallel spins.", "The band gap is indirect, from the zone-boundary point k = (0.5, 0.5, 0) to a point near k = (0.06, 0.31, −0.11). The least direct gap lies at the zone-boundary point k = (0.5, 0.5, 0). Here k is in the reciprocal axes of the conventional cell."]}, "run_times": {"relaxation_and_ground_state": ["The learned potential PET-MAD, first guess at the structure, which DFT may not use (58 atoms): 90 s on 4 vCPUs (AMD EPYC).", "r²SCAN+rVV10 single point, 2 runs (58 atoms, 18 k-points, spin-polarised): 20 to 31 s each on 16 vCPUs (Intel Xeon).", "r²SCAN+rVV10 relaxation, 5 runs (58 atoms): from 20 s (18 k-points, 2 steps) to 70 s (18 k-points, 15 steps) on 16 vCPUs (Intel Xeon), summing to 3.1 min.", "r²SCAN+rVV10 single point with band energies, 3 runs (58 atoms, 18 k-points): from 14 s (bands at 15 k-points) to 57 s (bands at 77 k-points) on 16 vCPUs (Intel Xeon), summing to 1.8 min.", "Together these used 99 vCPU-minutes."]}}